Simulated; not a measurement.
{"formula": "Cs3Na2SnP3", "space_group": "Cmce", "property": "dielectric response", "method": {"name": "r²SCAN perturbation theory for the field, and r²SCAN+rVV10 finite displacements for the vibrations, at 0 K", "program": "dft", "known_error": "In our tests against measurements, in r²SCAN, electronic permittivities of main-group and closed-shell compounds were typically 4% too high (65 crystals), and static ones under 20 were 4% off (85, mostly measured at room temperature)."}, "notes": ["The indices and the reflectance, at normal incidence, hold well below the gap and above the vibrations, and the polarisability is by Clausius and Mossotti's relation. A single permittivity is a mean over directions, and the single index and the reflectance follow from the mean electronic permittivity. The principal indices are listed lowest first, and the birefringence is their spread.", "Tensors have x along a and y in the plane of a and b, and a Born tensor is that of the atom at its site's listed position, with a row for each direction of the field. An element's sites are numbered in the structure's order.", "The listed frequencies are harmonic, at Γ and transverse, with each degenerate set given once. Stability away from Γ wasn't calculated.", "The values leave out spin–orbit coupling.", "The remaining notes are on the crystal's structure and ground state.", "The gap in r²SCAN+rVV10 is typically 20 to 30% too narrow, by our tests."], "structure": {"cell": {"a": 20.296, "b": 6.809, "c": 16.146}, "sites": [["Cs", "8f", 0, 0.2245, 0.1823], ["Cs", "16g", 0.1674, 0.2228, 0.8239], ["Na", "8d", 0.0805, 0, 0], ["Na", "8d", 0.2451, 0, 0], ["Sn", "8d", 0.4121, 0, 0], ["P", "8f", 0, 0.2015, 0.4164], ["P", "16g", 0.1577, 0.2192, 0.5924]], "relaxed_in": "r²SCAN+rVV10", "starting_structure": "a calculated one from the Materials Project"}, "values": {"static_permittivity": 10.7, "electronic_permittivity": 5.82, "ionic_permittivity": 4.86, "refractive_index": 2.41, "principal_refractive_indices": [2.3, 2.424, 2.51], "birefringence": 0.21, "reflectance_below_the_gap": 0.171, "electronic_polarisability_Å3_per_formula_unit": 41.0, "static_permittivity_tensor": [[12.2, 0, 0], [0, 10.7, 0], [0, 0, 9.1]], "electronic_permittivity_tensor": [[6.3, 0, 0], [0, 5.87, 0], [0, 0, 5.29]], "born_charges_e": [{"site": "Cs1", "mean": 1.11, "tensor": [[0.91, 0, 0], [0, 1.12, -0.18], [0, -0.16, 1.3]]}, {"site": "Cs2", "mean": 1.28, "tensor": [[1.25, 0.01, -0.01], [-0.25, 1.22, 0.17], [0.02, 0.07, 1.37]]}, {"site": "Na1", "mean": 0.83, "tensor": [[0.65, 0, 0], [0, 1.38, 0.01], [0, 0.11, 0.46]]}, {"site": "Na2", "mean": 0.97, "tensor": [[1.45, 0, 0], [0, 0.95, 0.27], [0, -0.02, 0.49]]}, {"site": "Sn", "mean": 2.15, "tensor": [[3.14, 0, 0], [0, 1.9, -0.56], [0, -0.68, 1.41]]}, {"site": "P1", "mean": -2.43, "tensor": [[-3.01, 0, 0], [0, -2.38, 0.49], [0, 0.35, -1.91]]}, {"site": "P2", "mean": -2.59, "tensor": [[-2.83, -0.42, -0.55], [-0.33, -2.71, -0.32], [-0.36, -0.46, -2.24]]}], "infrared_active_frequencies_cm-1": [26, 37, 39, 45, 48, 51, 57, 58, 59, 62, 62, 75, 76, 79, 91, 92, 107, 108, 121, 122, 134, 141, 142, 154, 164, 168, 194, 198, 198, 209, 211, 213, 224, 225, 257, 262, 264, 279, 283, 304], "permittivity_that_each_adds": [0.0, 0.02, 0.04, 0.0, 0.06, 0.0, 0.62, 0.0, 0.12, 0.07, 0.16, 0.43, 0.01, 0.04, 0.68, 0.02, 0.0, 0.04, 0.02, 0.07, 0.0, 0.05, 0.04, 0.0, 0.0, 0.07, 0.0, 0.02, 0.0, 0.05, 0.26, 0.83, 0.03, 0.32, 0.05, 0.15, 0.25, 0.05, 0.22, 0.05], "other_optical_frequencies_cm-1": [25, 37, 40, 40, 42, 42, 44, 46, 51, 52, 55, 55, 56, 57, 59, 61, 62, 65, 65, 66, 68, 71, 77, 90, 91, 98, 101, 124, 125, 133, 133, 133, 142, 143, 152, 152, 154, 156, 158, 167, 167, 171, 174, 189, 190, 191, 191, 192, 201, 201, 213, 218, 218, 231, 232, 246, 246, 258, 274, 274, 277, 279, 281, 289, 293], "highest_polar_longitudinal_frequency_cm-1": 313}, "ground_state": {"method": "r²SCAN+rVV10", "program": "dft", "energy_above_hull_meV_per_atom": 0, "magnetic_order": "none"}, "notes_on_the_results": {"notes": ["Of the 4.86 that the ions add to the mean permittivity, 0.83 comes from the vibration at 213 cm⁻¹ (kinetic energy 56% P and 40% Na), 0.68 from that at 91 cm⁻¹ (41% Sn, 38% Cs and 19% P) and 0.62 from that at 57 cm⁻¹ (77% Cs). The polar vibrations' mean frequency, weighted by what each adds and taken over inverse squares, is 94 cm⁻¹. That leaves out those under 48 cm⁻¹, which together add only 0.06.", "The lowest optical vibration's kinetic energy is 43% Cs, 27% Sn and 20% P, and the highest one's 75% P and 18% Sn.", "The structure's symmetry forbids piezoelectricity."]}, "run_times": {"this_property": ["r²SCAN+rVV10 finite-difference Γ-point phonons with their ground state (36 atoms, 16 k-points): 5.5 min on 16 vCPUs (Intel Xeon).", "r²SCAN DFPT permittivity and Born charges with their ground state (36 atoms, 16 k-points, further k-points of its own for the field's response): 2.4 min on 16 vCPUs (Intel Xeon).", "Together these used 2.1 vCPU-hours."]}}